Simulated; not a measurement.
{"formula": "CaPaWO6", "space_group": "P-31c", "property": "band gap", "method": {"name": "HSE06, without phonons or spin–orbit coupling", "program": "dft", "known_error": "In our one test on a magnet of a 4d or 5d metal HSE06's gap was about 2 eV wider than the measured one, and in 44 magnetic insulators of 3d metals it missed by 0.7 eV on average."}, "notes": ["Spin–orbit coupling, which is left out, may narrow this gap, as it does those of UO₃'s forms by 0.4 to 1.0 eV (Wei et al., 2025).", "Without it, HSE06's gaps for four of those are 0.3 to 1.3 eV wider than the measured ones.", "HSE06's band edges were sought on its k-mesh, at points where the ground state's bands lie at or near their edges, and where its own levels pointed to a narrower gap. So a place that symmetry doesn't fix is usually taken from those bands, and is only rough.", "An atomic sphere holds only a third to three quarters of a 4d or 5d ion's spin.", "Coordinates of k are in the reciprocal axes of the conventional cell.", "The remaining notes are on the crystal's structure and ground state.", "Few compounds of Pa have been made, so a missing competing phase is likelier than usual.", "The magnetic orders were compared without spin–orbit coupling, which is strong on W, and can change which is lowest.", "r²SCAN can choose the wrong magnetic order, or give one to a crystal that really has none."], "caution": "Some of these results are doubtful; see the notes after them.", "values": {"band_gap_eV": 1.24, "gap_type": "direct", "valence_top_at": "near k = (0.33, 0.33, 0.45)", "conduction_bottom_at": "near k = (0.33, 0.33, 0.45)", "least_direct_gap_eV": 1.24, "band_gap_with_spin_orbit_eV": null, "sizes_of_the_largest_moments_within_atomic_spheres_μB": {"W": 0.4}}, "structure": {"cell": {"a": 5.601, "c": 9.426}, "sites": [["Ca", "2b", 0, 0, 0], ["Pa", "2c", "1/3", "2/3", 0.25], ["W", "2d", "2/3", "1/3", 0.25], ["O", "12i", 0.0288, 0.3744, 0.6398]], "relaxed_in": "r²SCAN", "starting_structure": "a calculated one from the Alexandria database"}, "ground_state": {"method": "r²SCAN", "program": "dft", "energy_above_hull_meV_per_atom": 183, "band_gap_eV": 0.3, "band_gap_with_spin_orbit_eV": 0.27, "magnetic_order": "ferromagnetic", "kind_of_order_is_decided_in_this_method": false}, "notes_on_the_results": {"notes": ["Both edges belong to the majority spin.", "The valence bands are as high at a point near k = (0.33, 0.3, 0.17), to within 0.01 eV.", "HSE06 can hold up moments and open a false gap in a compound of a 4d or 5d metal that is really a metal, as many ruthenates and molybdates are.", "HSE06 with spin–orbit coupling isn't set up here for magnets. The change that the coupling makes in r²SCAN would leave a gap of 1.21 eV, but what it does to this partly filled shell there needn't hold in HSE06.", "The remaining notes are on the crystal's structure and ground state.", "The magnetic order is undecided, since the lowest states are too close to rank with confidence."]}, "run_times": {"this_property": ["HSE06 single point with band energies (18 atoms, 48 k-points, bands at 4 k-points, spin-polarised): 4.2 min on 16 vCPUs (Intel Xeon)."]}}